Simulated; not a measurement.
{"formula": "BaMg5Cu2", "space_group": "Immm", "property": "relaxed structure and formation energy", "method": {"name": "r²SCAN", "program": "dft", "known_error": "On alloys and other crystals with few anions or none in our tests, it missed measured formation enthalpies by 0.05 eV per atom and volumes by 1.5% on average. Its competing phases and elements may have used any of our builds. Put on one zero, their energies agreed within 0.13 meV per atom in nine of ten, but about one magnetic run in fifty ended in another state."}, "notes": ["A learned potential took the relaxation's first steps, and DFT finished it. No distortion of lower symmetry was looked for, except any that an order of spins or orbitals brings, so the crystal may be unstable against one.", "The hull is built from a list of measured and predicted phases of these elements, in the same method. Most of those were relaxed by a learned potential and then loosely by DFT, which in a few left the potential's cell as it was.", "In our tests the cohesive energies of 22 transition metals missed by 0.4 eV per atom on average, and a compound carries its elements' errors in proportion.", "The states at the Fermi level are averaged over about 0.1 eV.", "A label such as Mg1 counts that element's sites, in the structure's order.", "The formation energy is relative to bcc Ba, hcp Mg and fcc Cu.", "Our list of phases has no other structure of this formula, so none was compared."], "values": {"formation_energy_eV_per_atom": -0.05, "energy_above_hull_meV_per_atom": 50, "cohesive_energy_eV_per_atom": 2.35, "band_gap_eV": 0.0, "states_at_fermi_level_per_eV_per_atom": 0.68, "unenhanced_sommerfeld_coefficient_mJ_per_K2_per_mol_of_atoms": 1.61, "density_g_per_cm3": 3.38, "volume_Å3_per_atom": 23.71, "magnetic_order": "none", "dimensions_of_bonding": 3, "is_polar": false, "nearest_neighbours_Å": {"Mg–Cu": 2.62, "Ba–Cu": 3.49}, "neighbours": {"Ba": "4 Cu at 3.49 Å, 14 Mg (8 at 3.80, 4 at 3.90 and 2 at 4.08 Å) and 2 Ba at 4.34 Å", "Mg1": "2 Cu at 2.62 Å (180° apart), 8 Mg at 3.17 Å and 2 Ba at 4.08 Å", "Mg2": "3 Cu (1 at 2.75 and 2 at 2.78 Å), 6 Mg at 3.01 to 3.51 Å and 3 Ba (2 at 3.80 and 1 at 3.90 Å)", "Cu": "7 Mg (1 at 2.62, 2 at 2.75 and 4 at 2.78 Å) and 2 Ba at 3.49 Å"}, "lowest_mixture_of_other_formulas": [{"formula": "Mg2Cu", "space_group": "Fddd", "share_of_atoms": 0.5, "formation_energy_eV_per_atom": -0.095, "structure_is_from": "the Materials Project"}, {"formula": "BaMg2", "space_group": "P6_3/mmc", "share_of_atoms": 0.375, "formation_energy_eV_per_atom": -0.097, "structure_is_from": "the Materials Project"}, {"formula": "MgCu2", "space_group": "Fd-3m", "share_of_atoms": 0.125, "formation_energy_eV_per_atom": -0.126, "structure_is_from": "the Materials Project"}], "energy_above_that_mixture_meV_per_atom": 50}, "structure": {"cell": {"a": 4.338, "b": 8.167, "c": 10.705}, "sites": [["Ba", "2a", 0, 0, 0], ["Mg", "2d", 0.5, 0, 0.5], ["Mg", "8l", 0, 0.1846, 0.3359], ["Cu", "4j", 0.5, 0, 0.2552]], "relaxed_in": "r²SCAN", "before_relaxation": {"source": "a calculated one from the Alexandria database", "space_group": "Immm", "cell": {"a": 4.442, "b": 8.147, "c": 10.601}, "sites": [["Ba", "2a", 0, 0, 0], ["Mg", "2d", 0.5, 0, 0.5], ["Mg", "8l", 0, 0.1848, 0.3377], ["Cu", "4j", 0.5, 0, 0.2539]]}}, "notes_on_the_results": {"notes": ["The relaxed crystal is itself among the listed phases, one from Alexandria.", "No moments survive from a start with parallel spins. The first, coarse run had moments, which died in the relaxation."]}, "run_times": {"relaxation_and_ground_state": ["The learned potential PET-MAD, first guess at the structure, which DFT may not use (8 atoms): 10 s on 4 vCPUs (AMD EPYC).", "r²SCAN single point, 3 runs (8 atoms): from 5 s (192 k-points, light settings) to 21 s (540 k-points) on 4 vCPUs, summing to 37 s.", "r²SCAN single point (8 atoms, 192 k-points, spin-polarised, light settings): 3 s on one H100 GPU.", "r²SCAN relaxation, 2 runs (8 atoms, 288 k-points, spin-polarised, 5 steps): 13 to 15 s each on 16 vCPUs (AMD EPYC).", "r²SCAN single point with band energies (8 atoms, 288 k-points, bands at 193 k-points): 19 s on 4 vCPUs (AMD EPYC).", "Together these used 12 vCPU-minutes and 3 s of an H100."]}}